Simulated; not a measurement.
{"subject": "A step of wet etching: the Si–H bond of Si(OH)₃–H, attacked in water by HF₂⁻ with NH₄⁺, with 3 further water molecules", "context": "The molecule can be a dissolved product of etching. The etchant is met in buffered HF. Clusters and etchants are crossed systematically, so this needn't be a workable etch, and one step's rate isn't a film's etch rate.", "cluster_smiles": "O[Si:1](O)(O)[H:2]", "etchant_smiles": "[F-:3].F.[NH4+]", "numbered_atoms": "1 is the centre, 2 leaves it, and 3 or an atom like it attacks. Protons on N, O, S and halogens are free to move, so the names are of the starting forms.", "total_charge": 0, "method": {"search": "A learned potential (OrbMol-v2), with a correction for the solvent that we fitted to DFT, searched at random for the complexes, intermediates and saddles, with protons passing directly or by way of the other molecules. It kept only paths on which the named etchant breaks the named bond, though a water may bind the centre too, and which leave the cluster's other bonds whole. So an attack by another of the molecules, on another bond or on a capping group may be faster. Most of that search ran on a quicker network that we taught to copy the potential, which then refined the lowest. All structures are closed shells, so no path by way of radicals, or of the solid's own electrons and holes, was searched.", "structures_and_vibrations": "B3LYP-D4 in PySCF, in a C-PCM continuum of water with SMD's radii (but at least 2 Å for metals), then converged the lowest candidates, followed each saddle downhill to both its ends by relaxations in short steps, and gave the vibrations, by differences of its forces. Its basis is def2-SVP on H to F, and def2-TZVP on heavier atoms without the main groups' f functions, with diffuse functions on N, chalcogens and halogens. Every structure, vibration and energy here is from DFT or beyond. ", "energies": "Final energies are single points by PySCF, in the def2-TZVPD basis with density fitting, in SMD's continuum of water at 25 °C, with SMD18's radii for Br and I and at least 2 Å for each metal. Elements past Kr have def2's scalar-relativistic core potentials, and there is no other relativity, no spin–orbit coupling and no counterpoise correction. The second continuum is C-PCM, with 1.2 times the van der Waals radii (1.32 Å for H, and at least 2.4 Å for metals) and no surface tensions. The values in a vacuum are on the same structures. There most ions with two or more negative charges don't bind their last electrons, which only the basis holds in. CCSD(T) is a composite estimate of its basis limit in a vacuum, with ωB97M-V's solvation energy added: Hartree–Fock in quadruple zeta, MP2's correlation extrapolated from triple and quadruple zeta (both by PySCF), and Psi4's DLPNO-CCSD(T) less its local MP2 in triple zeta, with its normal cut-offs, but for a tight one on pairs and looser ones on triples. The bases are jun-cc-pV(n+d)Z for H, B to F and Al to Cl, cc-pwCVnZ for the d block, and aug-cc-pwCVnZ less its highest diffuse shell for the heavier p block, with core potentials from Cu on. The d block's outer cores and the heavier p block's d shells are correlated, and other cores are frozen. On 14 small reactions of ours, the local approximation was 0.014 eV (0.6% of their mean size) from canonical CCSD(T) on average, and at most 0.04 eV (3%), and bound every complex a little too weakly.", "charges_and_bond_orders": "Charges, Wiberg's bond orders (both in intrinsic atomic orbitals) and frontier levels are ωB97M-V's in SMD. Atoms are numbered by their lines in that point's own structure, and angles are in degrees.", "free_energies": "A free energy adds to each method's energy the zero-point and thermal terms of a rigid rotor and harmonic oscillator, with Grimme's free-rotor entropy for soft modes, at 1 mol/L. Each state is the lowest arrangement that was found for it, with no symmetry number or entropy of conformers, so values are for one bond. Changes of conformer and of hydrogen bonds, the moves of protons away from an intermediate's centre or within the reactants' and products' complexes, and a metal's uptake of water are all taken to be fast.", "barriers_and_rates": "The barrier is the largest rise in free energy along the path, from the separate reactants, their complex, or any intermediate that is reached before that rise's top. B3LYP-D4, with estimated thermal terms, judges which minima off the path are so reached. But where such a minimum seemed deep enough to raise the barrier, and its way in lay within about 30 kJ/mol of that top, ωB97M-V at 25 °C settles it for all methods. Every method's barrier is along the path that is lowest by ωB97M-V, which needn't be its own lowest. Rates are Eyring's, with no tunnelling or recrossing. The continuum is that of pure water at 25 °C at every temperature, which is a rough stand-in for a hot or concentrated bath, and its own entropy is counted in the energy. Bringing molecules together costs a gas's entropy here, so a barrier from the separate reactants probably grows too fast with temperature, by roughly 15 kJ/mol in 100 K, and these rates give no reliable activation energy."}, "known_errors": "These calculations missed their check against measurements, in every method. On 31 measured rates of molecules in water, ωB97M-V's barriers are 13 kJ/mol (17%) off on average, which is over a hundredfold in rate. It orders 49 of 53 clearly different pairs of molecules' rates rightly, but its differences are about as far off as the measured ones are large. Against 19 etch rates of Si, Ge and their compounds, each taken as one site's barrier, it's 27 kJ/mol (30%) off, and orders only 16 of 21 clear pairs rightly, so it doesn't predict selectivities. Its 22 activation energies are 30 kJ/mol (51%) too low on average. No molecule tested an oxidation, fluoride's attack on Si, or any bond of Si or Ge but Si–O, and nothing tested HfO₂, ZrO₂, a low-k film or any III–V compound but AlN. For Si–Si and Si–H bonds, ωB97M-V's barriers are 4 kJ/mol (5%) off on average against five etch rates of silicon, in baths with no oxidant. In our own tests, three new searches in place of the one, with an earlier and less thorough way of following them up, moved 102 barriers by 4 kJ/mol (6%) on average, 13 of them by over 10, and by at most 26. Converging and vibrating the structures again in a triple-zeta basis on every atom moved 21 smaller cases' barriers by 1.2 kJ/mol (1.4%) on average, and by at most 4. The forces leave out the grid's response. Adding it, on a finer grid, moved 34 structures' free energies by 0.3 kJ/mol on average (0.4% of a typical barrier), and by at most 3.", "separate_reactants": {"about": "The zero of every level is the cluster alone at 1 mol/L, and the etchant together with its waters at 1 mol/L, each in the continuum. That leaves out the coming together of HF₂⁻ and NH₄⁺ from a dilute bath, whose free energy is +11 kJ/mol by ωB97M-V at 1 mol/L, from three waters round each.", "cluster": {"centre": "Si2", "centre's_charge": 1.71, "centre's_neighbours": [{"atoms": "Si2–H6", "group": "H, which leaves", "length_ang": 1.467, "bond_order": 0.85, "charge": -0.22}, {"atoms": "Si2–O1", "group": "OH", "length_ang": 1.639, "bond_order": 0.76, "charge": -0.92, "hydrogen_bonds_accepted": 0, "angle_from_the_leaving_atom": 106}, {"atoms": "Si2–O3", "group": "OH", "length_ang": 1.643, "bond_order": 0.76, "charge": -0.92, "hydrogen_bonds_accepted": 0, "angle_from_the_leaving_atom": 105}, {"atoms": "Si2–O4", "group": "OH", "length_ang": 1.646, "bond_order": 0.74, "charge": -0.92, "hydrogen_bonds_accepted": 0, "angle_from_the_leaving_atom": 114}], "highest_filled_eV": -11.606, "lowest_empty_eV": 0.813}, "etchant_with_its_waters": {"molecules": "HF₂⁻ + NH₄⁺ + 3 H₂O", "highest_filled_eV": -11.541}}, "mechanism": "associative: the centre takes a new group, and the bond breaks afterwards", "lowest_path_found": [{"point": "the reactants' complex", "molecules": "SiH₄O₃ + HF₂⁻ + NH₄⁺ + 3 H₂O", "free_energy_at_25_C_kJ_per_mol": {"ωB97M-V": 8.0, "PBE0-D3(BJ)": 2.1, "r²SCAN-D4": -0.7, "LC-ωPBE-D3(BJ)": 10.1, "CCSD(T)": 10.5, "ωB97M-V in C-PCM": 6.2}, "energy_without_thermal_terms_by_ωB97M-V_kJ_per_mol": -53.2, "centre": "Si2", "centre's_charge": 1.67, "centre's_neighbours": [{"atoms": "Si2–H5", "group": "H, which leaves", "length_ang": 1.47, "bond_order": 0.85, "charge": -0.22}, {"atoms": "Si2–O1", "group": "OH", "length_ang": 1.64, "bond_order": 0.78, "charge": -0.94, "hydrogen_bonds_accepted": 0, "angle_from_the_leaving_atom": 108}, {"atoms": "Si2–O3", "group": "OH", "length_ang": 1.647, "bond_order": 0.72, "charge": -0.92, "hydrogen_bonds_accepted": 1, "angle_from_the_leaving_atom": 110}, {"atoms": "Si2–O4", "group": "OH", "length_ang": 1.639, "bond_order": 0.77, "charge": -0.94, "hydrogen_bonds_accepted": 0, "angle_from_the_leaving_atom": 107}]}, {"point": "saddle 1", "what": "Between the two ends of its descents, Si2–F6 forms.", "unstable_mode_per_cm": "151i", "that_mode_mostly_changes": ["Si2–F6"], "free_energy_at_25_C_kJ_per_mol": {"ωB97M-V": 52.6, "PBE0-D3(BJ)": 53.0, "r²SCAN-D4": 47.7, "LC-ωPBE-D3(BJ)": 56.1, "CCSD(T)": 58.3, "ωB97M-V in C-PCM": 52.3}, "energy_without_thermal_terms_by_ωB97M-V_kJ_per_mol": -11.9, "centre": "Si2", "centre's_charge": 1.66, "centre's_neighbours": [{"atoms": "Si2–H5", "group": "H, which leaves", "length_ang": 1.466, "bond_order": 0.84, "charge": -0.22}, {"atoms": "Si2–O1", "group": "OH", "length_ang": 1.666, "bond_order": 0.71, "charge": -0.95, "hydrogen_bonds_accepted": 0, "angle_from_the_leaving_atom": 101}, {"atoms": "Si2–O3", "group": "OH", "length_ang": 1.672, "bond_order": 0.69, "charge": -0.9, "hydrogen_bonds_accepted": 1, "angle_from_the_leaving_atom": 117}, {"atoms": "Si2–O4", "group": "OH", "length_ang": 1.67, "bond_order": 0.69, "charge": -0.88, "hydrogen_bonds_accepted": 1, "angle_from_the_leaving_atom": 117}, {"atoms": "Si2–F6", "group": "F", "length_ang": 2.259, "bond_order": 0.2, "charge": -0.71, "hydrogen_bonds_accepted": 1, "angle_from_the_leaving_atom": 79}]}, {"point": "intermediate 1", "what": "an adduct", "molecules": "SiH₄O₃F⁻ + HF + NH₄⁺ + 3 H₂O", "free_energy_at_25_C_kJ_per_mol": {"ωB97M-V": 26.8, "PBE0-D3(BJ)": 27.7, "r²SCAN-D4": 22.2, "LC-ωPBE-D3(BJ)": 30.5, "CCSD(T)": 27.7, "ωB97M-V in C-PCM": 25.8}, "energy_without_thermal_terms_by_ωB97M-V_kJ_per_mol": -39.4, "centre": "Si2", "centre's_charge": 1.67, "centre's_neighbours": [{"atoms": "Si2–H5", "group": "H, which leaves", "length_ang": 1.478, "bond_order": 0.82, "charge": -0.25}, {"atoms": "Si2–O1", "group": "OH", "length_ang": 1.683, "bond_order": 0.69, "charge": -0.88, "hydrogen_bonds_accepted": 1, "angle_from_the_leaving_atom": 121}, {"atoms": "Si2–O3", "group": "OH", "length_ang": 1.788, "bond_order": 0.51, "charge": -0.83, "hydrogen_bonds_accepted": 1, "angle_from_the_leaving_atom": 93}, {"atoms": "Si2–O4", "group": "OH", "length_ang": 1.687, "bond_order": 0.68, "charge": -0.88, "hydrogen_bonds_accepted": 1, "angle_from_the_leaving_atom": 118}, {"atoms": "Si2–F6", "group": "F", "length_ang": 1.781, "bond_order": 0.44, "charge": -0.64, "hydrogen_bonds_accepted": 1, "angle_from_the_leaving_atom": 89}]}, {"point": "saddle 2", "what": "Between the two ends of its descents, Si2–H5 breaks and H19 moves from F6 to H5.", "unstable_mode_per_cm": "540i", "that_mode_mostly_changes": ["F6–H19", "H5–H19"], "free_energy_at_25_C_kJ_per_mol": {"ωB97M-V": 60.9, "PBE0-D3(BJ)": 56.7, "r²SCAN-D4": 41.0, "LC-ωPBE-D3(BJ)": 67.7, "CCSD(T)": 65.8, "ωB97M-V in C-PCM": 60.9}, "energy_without_thermal_terms_by_ωB97M-V_kJ_per_mol": 1.6, "centre": "Si2", "centre's_charge": 1.86, "centre's_neighbours": [{"atoms": "Si2–H5", "group": "H₂, which leaves", "length_ang": 1.783, "bond_order": 0.31, "charge": -0.28}, {"atoms": "Si2–O1", "group": "OH", "length_ang": 1.67, "bond_order": 0.69, "charge": -0.9, "hydrogen_bonds_accepted": 1, "angle_from_the_leaving_atom": 84}, {"atoms": "Si2–O3", "group": "OH", "length_ang": 1.657, "bond_order": 0.73, "charge": -0.91, "hydrogen_bonds_accepted": 0, "angle_from_the_leaving_atom": 83}, {"atoms": "Si2–O4", "group": "OH", "length_ang": 1.651, "bond_order": 0.72, "charge": -0.9, "hydrogen_bonds_accepted": 1, "angle_from_the_leaving_atom": 89}, {"atoms": "Si2–F7", "group": "F", "length_ang": 1.665, "bond_order": 0.54, "charge": -0.63, "hydrogen_bonds_accepted": 0, "angle_from_the_leaving_atom": 176}], "other_changing_bonds": [{"atoms": "H5–H19", "length_ang": 0.955, "bond_order": 0.47}, {"atoms": "F6–H19", "length_ang": 1.21, "bond_order": 0.35}]}, {"point": "the products' complex", "molecules": "SiH₃O₃F + F⁻ + NH₄⁺ + H₂ + 3 H₂O", "free_energy_at_25_C_kJ_per_mol": {"ωB97M-V": -82.4, "PBE0-D3(BJ)": -76.7, "r²SCAN-D4": -92.2, "LC-ωPBE-D3(BJ)": -75.1, "CCSD(T)": -85.1, "ωB97M-V in C-PCM": -86.1}, "energy_without_thermal_terms_by_ωB97M-V_kJ_per_mol": -124.5, "centre": "Si2", "centre's_charge": 1.99, "centre's_neighbours": [{"atoms": "Si2–H5", "group": "H₂, which leaves", "length_ang": 3.802, "bond_order": 0, "charge": -0.0}, {"atoms": "Si2–O1", "group": "OH", "length_ang": 1.631, "bond_order": 0.76, "charge": -0.93, "hydrogen_bonds_accepted": 1}, {"atoms": "Si2–O3", "group": "OH", "length_ang": 1.617, "bond_order": 0.8, "charge": -0.96, "hydrogen_bonds_accepted": 0}, {"atoms": "Si2–O4", "group": "OH", "length_ang": 1.625, "bond_order": 0.78, "charge": -0.95, "hydrogen_bonds_accepted": 0}, {"atoms": "Si2–F6", "group": "F", "length_ang": 1.611, "bond_order": 0.62, "charge": -0.59, "hydrogen_bonds_accepted": 0}]}], "barrier": {"at_25_C_kJ_per_mol": {"ωB97M-V": 60.9, "PBE0-D3(BJ)": 56.7, "r²SCAN-D4": 48.4, "LC-ωPBE-D3(BJ)": 67.7, "CCSD(T)": 65.8, "ωB97M-V in C-PCM": 60.9}, "range_over_the_methods_kJ_per_mol": 19.3, "that_range_as_percent_of_ωB97M-V's_barrier": 32, "by_ωB97M-V_it_runs": "from the separate reactants to saddle 2", "its_parts_by_ωB97M-V_kJ_per_mol": {"energy_in_a_vacuum": -21.3, "the_continuum": 22.9, "zero_point_energy": 5.8, "thermal_enthalpy": -2.9, "minus_T_times_entropy": 56.5}, "the_same_rise_by_the_structures'_B3LYP-D4_kJ_per_mol": 73.5}, "rates": [{"celsius": 25, "barrier_by_ωB97M-V_kJ_per_mol": 60.9, "log10_of_the_rate_per_second_with_1_mol_per_L_of_etchant_with_its_parts_together": {"ωB97M-V": 2.1, "PBE0-D3(BJ)": 2.9, "r²SCAN-D4": 4.3, "LC-ωPBE-D3(BJ)": 0.9, "CCSD(T)": 1.3, "ωB97M-V in C-PCM": 2.1}}, {"celsius": 80, "barrier_by_ωB97M-V_kJ_per_mol": 71.5, "log10_of_the_rate_per_second_with_1_mol_per_L_of_etchant_with_its_parts_together": {"ωB97M-V": 2.3, "PBE0-D3(BJ)": 2.9, "r²SCAN-D4": 4.2, "LC-ωPBE-D3(BJ)": 1.3, "CCSD(T)": 1.6, "ωB97M-V in C-PCM": 2.3}}], "net_reaction": {"about": "That bond's reaction with the neutral reagent, between separate molecules in the continuum with no explicit water, each at 1 mol/L but for water, which is pure. Against eight measured equilibria, ωB97M-V's net reactions are 28 kJ/mol (109%) too favourable for the four in which HF replaces a borate's OH, and 6 (47%) off on average for the rest. Against the NBS tables (Wagman et al., J. Phys. Chem. Ref. Data 11, Suppl. 2, 1982), ωB97M-V in SMD hydrates a lone HF 14 kJ/mol (43%) too weakly, and a water 4 kJ/mol (16%) too strongly, which by itself makes the side with HF too high.", "smiles": "F + O[SiH](O)O >> O[Si](O)(O)F + [H][H]", "free_energy_at_25_C_kJ_per_mol": {"ωB97M-V": -122.5, "PBE0-D3(BJ)": -114.7, "r²SCAN-D4": -131.7, "LC-ωPBE-D3(BJ)": -117.7, "CCSD(T)": -122.8, "ωB97M-V in C-PCM": -127.5}, "energy_without_thermal_terms_by_ωB97M-V_kJ_per_mol": -116.9}, "starts_in_the_search": 9286, "series": ["Si–H, with OH or SiH₃ on the centre, in which what changes is the number of SiH₃ groups on the centre", "Si–H, with OH or GeH₃ on the centre, in which what changes is the number of GeH₃ groups on the centre", "Si–H, with H or OH on the centre, in which what changes is the number of OH groups on the centre", "Si–H, with OH or F on the centre, in which what changes is the number of F groups on the centre", "Si(OH)₃–H with each etchant"], "structures_ang": {"the separate cluster": ["O 0.189 -1.413 -0.868", "Si 0.120 0.157 -0.403", "O 1.232 0.567 0.734", "O -1.411 0.406 0.147", "H -0.138 -2.109 -0.278", "H 0.459 0.957 -1.584", "H 1.162 0.207 1.633", "H -1.613 1.229 0.619"], "the reactants' complex": ["O 0.901 0.577 -2.448", "Si -0.193 1.579 -1.750", "O 0.291 1.994 -0.232", "O -1.696 0.929 -1.686", "H -0.290 2.787 -2.583", "F 0.995 -1.878 -1.395", "F 1.791 -1.606 0.733", "N -0.823 -1.137 1.760", "O -1.652 -1.693 -0.923", "O -1.326 1.628 1.944", "O 2.508 0.999 0.834", "H 0.993 -0.343 -2.098", "H 1.163 1.653 0.121", "H -1.783 -0.017 -1.406", "H 0.189 -1.290 1.598", "H -1.136 -1.694 2.561", "H -1.008 -0.120 1.933", "H -1.324 -1.432 0.899", "H 1.420 -1.758 -0.309", "H -0.737 -1.934 -1.197", "H -2.240 -2.349 -1.327", "H -0.923 2.090 2.694", "H -0.762 1.858 1.165", "H 3.305 1.127 0.297", "H 2.338 0.030 0.815"], "saddle 1": ["O -1.961 1.398 -1.068", "Si -0.313 1.646 -1.089", "O 0.182 0.338 -2.004", "O 0.021 1.568 0.545", "H -0.236 2.962 -1.730", "F 1.922 1.976 -1.113", "F 1.824 -1.433 1.101", "N -0.344 -2.065 -0.593", "O 3.238 0.122 -0.054", "O -2.693 -0.873 0.440", "O -1.440 0.343 2.508", "H -2.299 0.604 -0.599", "H -0.153 -1.336 -1.309", "H 0.962 1.702 0.740", "H 1.140 0.363 -2.160", "H -1.267 -1.845 -0.162", "H 3.879 0.517 0.557", "H -0.357 -2.999 -1.014", "H -2.364 -0.512 1.303", "H 2.428 -0.743 0.611", "H 2.729 0.898 -0.480", "H -3.597 -1.184 0.596", "H 0.407 -2.001 0.119", "H -0.858 0.802 1.855", "H -0.851 -0.249 3.000"], "intermediate 1": ["O -0.067 -0.885 1.814", "Si 0.571 0.672 1.795", "O -1.097 1.300 1.939", "O 0.792 1.501 0.343", "H 0.999 1.332 3.046", "F 2.205 -0.017 1.630", "F -2.989 0.821 0.560", "N -0.087 -1.131 -1.957", "O 2.456 -1.497 -0.677", "O -0.709 1.659 -1.932", "O -2.009 -1.736 0.050", "H 0.610 -1.577 1.768", "H -1.129 2.248 2.137", "H 1.675 1.388 -0.039", "H -2.150 1.030 1.150", "H -0.141 -1.654 -2.836", "H 0.856 -1.258 -1.528", "H -0.821 -1.465 -1.292", "H -0.218 1.709 -1.076", "H 2.465 -0.974 0.153", "H 3.204 -1.161 -1.193", "H -0.245 2.270 -2.524", "H -0.259 -0.118 -2.132", "H -2.569 -0.935 0.055", "H -1.342 -1.522 0.744"], "saddle 2": ["O -2.068 -0.458 -0.490", "Si -0.881 -1.312 -1.298", "O -1.124 -2.902 -1.693", "O 0.636 -0.661 -1.327", "H -0.530 -1.979 0.318", "F 0.076 -1.321 2.288", "F -1.280 -0.772 -2.822", "N -1.020 1.172 1.648", "O 1.364 2.310 0.639", "O 0.931 1.979 -2.105", "O 2.177 -0.363 0.931", "H -2.664 0.041 -1.072", "H -0.984 -3.543 -0.981", "H 1.200 -0.668 -0.516", "H -1.631 1.768 2.214", "H -0.663 0.375 2.204", "H -1.544 0.764 0.850", "H -0.200 1.716 1.287", "H -0.283 -1.686 1.192", "H 1.210 2.327 -0.334", "H 1.820 1.453 0.783", "H 0.790 1.017 -1.940", "H 0.075 2.305 -2.423", "H 3.028 -0.810 1.048", "H 1.565 -0.752 1.597"], "the products' complex": ["O 1.606 -0.072 0.415", "Si 1.055 -1.109 1.546", "O 0.583 -2.489 0.847", "O -0.048 -0.419 2.519", "H 1.735 -2.528 -1.915", "F 2.279 -1.513 2.514", "F -1.496 -2.097 -0.534", "N -0.286 -0.177 -1.891", "O 1.052 2.566 0.755", "O -2.274 -0.130 1.074", "O -1.391 2.041 -0.455", "H 1.480 0.898 0.569", "H -0.253 -2.423 0.275", "H 2.027 -2.616 -2.612", "H -2.106 -0.884 0.453", "H -0.757 0.701 -1.601", "H 0.659 -0.174 -1.484", "H -0.237 -0.243 -2.911", "H -0.815 -0.996 -1.476", "H 1.020 2.859 1.681", "H 1.648 3.191 0.312", "H -2.077 0.675 0.545", "H -0.935 -0.257 2.081", "H -0.569 2.364 -0.018", "H -1.899 2.832 -0.691"]}, "run_times": ["search by a learned potential (OrbMol-v2) plus a model of solvation (25 atoms): 571 s on 32 vCPUs (AMD EPYC).", "convergence of saddles, with the descents to their ends, by B3LYP-D4 in C-PCM water, in PySCF, 2 runs (25 atoms): 528 to 774 s each on 8 vCPUs (Intel Xeon).", "relaxation of the lowest candidates by B3LYP-D4 in C-PCM water, in PySCF, 3 runs (25 atoms): 254 to 554 s each on 8 vCPUs (AMD EPYC, Intel Xeon).", "vibrations by B3LYP-D4 in C-PCM water, in PySCF, 6 runs (17 to 25 atoms): 161 to 852 s each on 16 vCPUs (AMD EPYC, Intel Xeon).", "search by a learned potential (OrbMol-v2) plus a model of solvation, 4 runs (2 to 8 atoms): 11 to 155 s each on 4 vCPUs (AMD EPYC).", "relaxation of the lowest candidates by B3LYP-D4 in C-PCM water, in PySCF, 5 runs (2 to 17 atoms): 12 to 150 s each on 4 vCPUs (AMD EPYC).", "vibrations by B3LYP-D4 in C-PCM water, in PySCF, 4 runs (2 to 8 atoms): 4 to 67 s each on 4 vCPUs (AMD EPYC).", "search by a learned potential (OrbMol-v2) plus a model of solvation (17 atoms): 483 s on 16 vCPUs (AMD EPYC).", "def2-TZVPD single points in PySCF, in four functionals in SMD water, and in ωB97M-V also in C-PCM and a vacuum, 10 runs (2 to 25 atoms): 5 to 721 s each on 4 vCPUs (AMD EPYC, Intel Xeon)."]}